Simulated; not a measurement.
{"formula": "B6P", "space_group": "R-3m", "property": "relaxed structure and ground state", "method": {"name": "BLYP", "program": "dft", "in_general": "The crystal is relaxed with density functional theory in a plane-wave PAW code, using BLYP, a GGA functional, with spin. DFT starts from a learned potential's guess (PET-MAD or PET-OMat) where that lies near the starting structure, and from the starting structure too where the guess goes far. A few collinear magnetic orders are tried wherever a moment survives, and the relaxation keeps the starting symmetry unless such an order lowers it. All this is at 0 K, for perfectly ordered crystals, without zero-point energy, spin–orbit coupling, a Hubbard U or long-range dispersion forces."}, "values": {"volume_Å3_per_atom": 8.94, "density_g_per_cm3": 2.54, "formation_energy_eV_per_atom": -0.308, "band_gap_eV": 2.5, "least_direct_gap_eV": 2.71, "magnetic_order": "none"}, "structure": {"cell": {"a": 6.026, "c": 11.94}, "sites": [["B", "18h", 0.1051, 0.8949, 0.3831], ["B", "18h", 0.1551, 0.8449, 0.5286], ["P", "6c", 0, 0, 0.0954]], "relaxed_in": "BLYP", "starting_structure": "a calculated one from the Materials Project", "before_relaxation": {"space_group": "R-3m", "cell": {"a": 5.979, "c": 11.828}, "sites": [["B", "18h", 0.1046, 0.8954, 0.3826], ["B", "18h", 0.1556, 0.8444, 0.5285], ["P", "6c", 0, 0, 0.0947]]}}, "notes_on_the_results": {"notes": ["Relaxed B₆P: space group R-3m, 14 atoms in the primitive cell, 8.94 Å³ per atom, 2.54 g/cm³", "Neighbours: B1 has 6 B at 1.75 to 1.90 Å. B2 has 5 B (2 at 1.76, 2 at 1.78 and 1 at 1.81 Å) and 1 P at 1.93 Å. P has 3 B at 1.93 Å and 1 P at 2.28 Å.", "Formation energy: −0.308 eV per atom, from α-rhombohedral B (space group R-3m) and black P (space group Cmce; measured enthalpies usually start from red P or else from white P, which lies higher).", "Magnetism: no moments survive from a start with parallel spins.", "Band gap (BLYP): 2.50 eV, indirect, from the zone-boundary point k = (0, 0, 1.5) to the zone-boundary point k = (0.5, 0, 0.5). The least direct gap is 2.71 eV, at the zone-boundary point k = (0.5, 0, 0.5). Here k is in the reciprocal axes of the conventional cell."]}, "run_times": {"this_calculation": ["BLYP single point, 2 runs (14 atoms): 3 s (80 k-points, spin-polarised) and 3 s (7×7×7 k-mesh) on 4 vCPUs (AMD EPYC).", "BLYP relaxation (14 atoms, 80 k-points, 7 steps): 6 s on 4 vCPUs (AMD EPYC).", "BLYP single point with band energies, 2 runs (14 atoms, 80 k-points): 3 s (bands at 41 k-points) and 4 s (bands at 71 k-points) on 4 vCPUs (AMD EPYC).", "Together these used 76 vCPU-seconds."]}}